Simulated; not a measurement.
{"material": "amorphous SiO₂/largely crystalline HfO₂ with an oxide layer of 50% B and 50% Ce", "family": "dipole layers between amorphous silica and largely crystalline hafnia", "design": {"dopant": "B", "codopant": "Ce", "share": 50}, "added_cations_1e14_per_cm2": {"B": 3.63, "Ce": 3.63}, "method": "Learned potentials made this structure. NEP89 quenched the two films, and PET-MAD relaxed them, and then, with every mass set to 25 u, melted the middle of the stack at 5000 K, held it at 3200 K for 4.5 ps, cooled it to 1400 K in 9 ps and then to 100 K, and relaxed it. r²SCAN at 500 eV (PAW, Γ point, dipole correction) then relaxed it for up to 12 steps, towards 0.12 eV/Å. Atoms tagged 0 stayed where the potentials put them, and those tagged 2 moved as one body. The undoped stacks' and crystalline oxides' values were calculated beforehand in the DFT code, with the same PAW files. A threshold shift is the vacuum step of a blank, which is the same stack with a layer of HfO₂, less this stack's.", "check_against_measurements": "This method missed its check: for six elements, differences between mean shifts were 0.32 V off, where 0.25 was allowed and predicting no change gives 0.44. That supports a large change's direction, and not its size. The other quantities are unchecked. No measured shift was compared for B. No measured shift was compared for Ce.", "limits": "There is no silicon channel, gate metal or fixed charge, and the layer was put at the interface by hand. The potentials have no explicit long-range electrostatics. PET-MAD's energies favour large dipoles more than r²SCAN's do, so it probably exaggerates differences between layers. The slab's free faces can set its gap. The melt's height is fixed by an assumed volume for each oxide, which the added thickness mostly repeats.", "note": "This is one small glass. Its step scatters from glass to glass by 0.6 to 1.2 V, depending on the layer, so only the mean of many is a prediction. A state's shares are as the DFT code divides it among the atoms, and another division would give other shares.", "zero_of_the_shifts": "The blank only adds HfO₂ to HfO₂, which should shift nothing, yet its vacuum step lies 0.26 ± 0.05 V from that of the stack with no layer, for an unknown cause. So the zero of these shifts is unsure by about that much, and those from the blank were mostly more negative than the measured ones.", "threshold_shift_of_all_cells_V": {"mean": -0.518, "standard_error": 0.064, "cells": 124, "mean_from_the_stack_with_no_layer": -0.257}, "r2SCAN": {"vacuum_step_hafnia_less_silica_eV": -0.843, "slab_gap_eV": 1.141, "highest_filled_state_shares": {"O": 0.95, "Si": 0.0, "Hf": 0.05, "B": 0.0, "Ce": 0.0}, "lowest_empty_state_shares": {"O": 0.03, "Si": 0.0, "Hf": 0.0, "B": 0.0, "Ce": 0.96}, "threshold_shift_V": -0.495, "largest_force_left_eV_per_angstrom": 0.097, "dopants": {"B": {"effective_coordination_number": 2.99, "oxygen_bond_angstrom": 1.369, "share_of_its_oxygens_on_Si": 0.27, "share_of_its_oxygens_on_Hf": 0.36}, "Ce": {"effective_coordination_number": 3.74, "oxygen_bond_angstrom": 2.172, "share_of_its_oxygens_on_Si": 0.31, "share_of_its_oxygens_on_Hf": 0.44}}, "Si_O_Si_bridges": 44, "oxygens_on_one_Si": 8, "O_O_bonds": 0}, "structure_from_the_learned_potentials": {"cell_angstrom": [10.5, 10.5, 30.0], "elements": "O Si O O O O Si O O O Si O O O Si O O Si O Si O Si O O O Si O Si Si O Si Si O O O O Si O O O O O Si O O O O O Si Si Si Si O O O O O O O O Si O O Si Si Si O O Si O Si O Hf O O O Hf Hf Hf O O O Hf Hf O O O Hf Hf O O Hf O O O O Hf O O Hf Hf Hf O O O O O O Hf O Hf O O O O O Hf O Hf Hf O Hf O Hf O O O O O O Hf O Hf O O O O O Hf Hf O O O O O B O Ce O O B O B Ce O Ce B O O O O O O Ce O O", "tags": "1010111101100101101110101000101111011100001000010010101001000001011011002222222111221221121211111221122211222111212121212121212122112212121112111111111111111111111111", "positions_angstrom": [[7.084, 3.789, 13.981], [9.276, 6.598, 9.2], [4.03, 8.199, 11.649], [2.996, 5.014, 5.483], [7.893, 2.63, 11.544], [7.624, 8.174, 11.748], [10.381, 5.211, 13.442], [1.6, 9.234, 11.062], [1.563, 6.036, 7.214], [8.641, 6.082, 10.562], [0.591, 9.699, 12.264], [9.256, 2.443, 7.768], [2.486, 1.594, 9.207], [8.599, 1.684, 13.966], [8.118, 1.306, 7.657], [2.818, 2.38, 13.593], [3.295, 3.847, 9.773], [5.619, 5.34, 8.754], [1.081, 0.668, 12.753], [3.249, 9.453, 10.931], [6.844, 5.922, 12.526], [3.418, 9.474, 7.737], [0.867, 10.197, 15.8], [8.483, 7.932, 8.682], [2.96, 10.262, 14.334], [4.455, 5.193, 6.186], [5.246, 6.572, 5.824], [1.819, 4.564, 6.55], [2.655, 0.816, 13.121], [4.248, 5.209, 7.844], [1.783, 9.23, 14.846], [1.917, 2.98, 9.844], [3.992, 4.914, 14.748], [1.466, 4.908, 13.063], [0.328, 7.123, 9.146], [3.896, 4.226, 12.178], [7.97, 9.648, 12.336], [1.606, 2.943, 11.415], [0.644, 3.569, 9.055], [4.739, 2.2, 7.9], [10.146, 8.079, 6.772], [4.772, 8.794, 7.161], [8.159, 6.665, 11.984], [6.522, 4.073, 8.235], [7.016, 1.912, 6.623], [3.622, 9.763, 9.34], [6.17, 6.789, 8.282], [7.029, 0.22, 11.51], [5.922, 2.996, 7.144], [5.887, 7.631, 6.908], [6.945, 1.622, 10.664], [8.675, 8.676, 7.256], [0.861, 8.747, 13.573], [8.685, 10.321, 7.305], [9.537, 9.836, 11.888], [0.257, 4.085, 6.447], [2.465, 3.141, 7.072], [9.524, 6.489, 12.889], [2.119, 8.528, 7.59], [7.323, 1.287, 9.071], [10.026, 3.853, 7.901], [3.101, 0.407, 7.004], [5.366, 3.873, 5.884], [4.586, 3.784, 10.754], [0.922, 7.451, 7.653], [8.21, 3.025, 13.104], [5.484, 2.432, 10.724], [9.201, 5.213, 8.301], [2.409, 3.654, 12.644], [5.41, 5.137, 10.33], [3.167, 1.871, 7.752], [7.318, 8.254, 6.418], [9.621, 2.41, 22.987], [8.266, 9.414, 24.448], [3.015, 5.91, 24.458], [8.265, 5.909, 24.449], [9.633, 5.909, 22.981], [6.964, 4.157, 24.087], [9.633, 9.411, 22.979], [7.022, 2.255, 19.997], [7.728, 9.494, 13.938], [6.794, 5.749, 20.544], [1.719, 7.66, 24.088], [6.97, 7.66, 24.079], [1.6, 5.97, 20.714], [8.207, 0.674, 22.497], [5.816, 2.412, 24.516], [0.285, 2.515, 19.263], [7.864, 7.544, 20.381], [2.957, 4.152, 22.507], [1.441, 4.253, 18.872], [1.711, 0.662, 24.095], [0.066, 5.461, 15.023], [4.125, 9.484, 20.814], [9.304, 5.879, 20.884], [4.13, 3.97, 18.896], [5.356, 9.315, 18.911], [0.563, 2.41, 24.517], [5.486, 4.158, 22.703], [3.774, 2.432, 17.755], [2.782, 4.164, 20.461], [4.381, 5.91, 22.985], [0.237, 4.158, 22.704], [5.825, 5.915, 24.507], [9.674, 9.109, 17.047], [6.525, 7.53, 18.774], [2.97, 7.662, 22.503], [5.485, 0.664, 22.703], [4.369, 2.411, 22.994], [1.534, 2.411, 20.786], [2.961, 0.786, 20.351], [4.111, 5.885, 20.758], [5.826, 9.409, 24.509], [6.164, 9.568, 17.029], [5.496, 7.662, 22.691], [9.108, 0.542, 15.956], [6.964, 0.663, 24.086], [9.404, 2.439, 20.894], [4.38, 9.412, 22.987], [10.436, 9.16, 19.034], [3.007, 2.413, 24.476], [2.666, 7.767, 20.36], [8.208, 4.151, 22.499], [7.899, 4.036, 20.244], [0.574, 5.914, 24.512], [1.621, 9.65, 20.165], [3.015, 9.413, 24.459], [4.045, 2.419, 20.933], [0.237, 0.664, 22.704], [2.956, 0.674, 22.508], [5.305, 5.895, 19.023], [5.806, 7.377, 14.738], [1.712, 4.157, 24.094], [8.258, 2.412, 24.467], [1.31, 7.58, 18.79], [0.248, 7.661, 22.694], [4.4, 0.675, 18.7], [8.221, 7.662, 22.494], [8.193, 0.734, 20.397], [0.113, 5.859, 19.281], [6.927, 9.619, 20.14], [0.573, 9.407, 24.51], [8.328, 2.742, 16.129], [4.013, 7.758, 18.885], [6.76, 4.576, 18.219], [8.692, 1.697, 15.336], [0.126, 5.979, 17.187], [6.915, 4.359, 16.086], [2.057, 1.623, 18.458], [9.255, 7.499, 18.998], [9.812, 5.904, 16.11], [8.469, 6.192, 16.024], [3.899, 3.839, 15.562], [7.404, 8.526, 15.854], [4.931, 3.003, 16.055], [4.955, 6.688, 13.065], [10.077, 10.139, 16.25], [9.58, 3.894, 13.015], [9.739, 0.692, 18.98], [2.738, 3.643, 16.324], [3.528, 0.34, 11.824], [9.429, 4.084, 18.942], [4.448, 5.911, 17.135], [2.519, 6.037, 16.575], [9.38, 9.315, 20.819], [2.391, 7.907, 15.526]]}, "structure_after_r2SCAN": {"cell_angstrom": [10.5, 10.5, 30.0], "elements": "O Si O O O O Si O O O Si O O O Si O O Si O Si O Si O O O Si O Si Si O Si Si O O O O Si O O O O O Si O O O O O Si Si Si Si O O O O O O O O Si O O Si Si Si O O Si O Si O Hf O O O Hf Hf Hf O O O Hf Hf O O O Hf Hf O O Hf O O O O Hf O O Hf Hf Hf O O O O O O Hf O Hf O O O O O Hf O Hf Hf O Hf O Hf O O O O O O Hf O Hf O O O O O Hf Hf O O O O O B O Ce O O B O B Ce O Ce B O O O O O O Ce O O", "tags": "1010111101100101101110101000101111011100001000010010101001000001011011002222222111221221121211111221122211222111212121212121212122112212121112111111111111111111111111", "positions_angstrom": [[6.952, 3.812, 13.818], [9.276, 6.598, 9.2], [3.976, 8.268, 11.669], [2.996, 5.014, 5.483], [7.917, 2.751, 11.416], [7.655, 8.311, 11.588], [10.375, 5.416, 13.314], [1.576, 9.321, 11.047], [1.563, 6.036, 7.214], [8.575, 6.098, 10.536], [0.575, 9.813, 12.24], [9.256, 2.443, 7.768], [2.486, 1.594, 9.207], [8.667, 1.866, 13.824], [8.118, 1.306, 7.657], [2.785, 2.498, 13.573], [3.3, 3.857, 9.74], [5.619, 5.34, 8.754], [1.073, 0.781, 12.715], [3.222, 9.521, 10.929], [6.87, 6.132, 12.581], [3.418, 9.474, 7.737], [0.774, 10.384, 15.764], [8.483, 7.932, 8.682], [2.921, 10.427, 14.355], [4.455, 5.193, 6.186], [5.246, 6.572, 5.824], [1.819, 4.564, 6.55], [2.64, 0.934, 13.099], [4.248, 5.209, 7.844], [1.724, 9.413, 14.85], [1.924, 2.991, 9.829], [3.936, 5.12, 14.568], [1.442, 5.036, 12.946], [0.328, 7.123, 9.146], [3.876, 4.284, 12.134], [7.97, 9.748, 12.271], [1.595, 3.004, 11.393], [0.644, 3.569, 9.055], [4.739, 2.2, 7.9], [10.146, 8.079, 6.772], [4.772, 8.794, 7.161], [8.159, 6.816, 11.919], [6.522, 4.073, 8.235], [7.016, 1.912, 6.623], [3.622, 9.763, 9.34], [6.17, 6.789, 8.282], [7.007, 0.341, 11.529], [5.922, 2.996, 7.144], [5.887, 7.631, 6.908], [6.944, 1.699, 10.632], [8.675, 8.676, 7.256], [0.84, 8.89, 13.571], [8.685, 10.321, 7.305], [9.533, 9.972, 11.849], [0.257, 4.085, 6.447], [2.465, 3.141, 7.072], [9.589, 6.725, 12.736], [2.119, 8.528, 7.59], [7.323, 1.287, 9.071], [10.026, 3.853, 7.901], [3.101, 0.407, 7.004], [5.366, 3.873, 5.884], [4.576, 3.815, 10.735], [0.922, 7.451, 7.653], [8.18, 3.181, 12.974], [5.474, 2.473, 10.705], [9.201, 5.213, 8.301], [2.381, 3.753, 12.602], [5.41, 5.167, 10.333], [3.167, 1.871, 7.752], [7.318, 8.254, 6.418], [9.353, 2.574, 22.798], [7.998, 9.578, 24.259], [2.747, 6.073, 24.268], [7.998, 6.073, 24.26], [9.366, 6.072, 22.791], [6.696, 4.321, 23.897], [9.366, 9.575, 22.79], [6.784, 2.415, 19.783], [7.724, 9.561, 13.861], [6.547, 5.911, 20.366], [1.451, 7.823, 23.898], [6.703, 7.824, 23.89], [1.344, 6.133, 20.556], [7.939, 0.838, 22.308], [5.548, 2.576, 24.326], [0.053, 2.681, 19.063], [7.628, 7.72, 20.201], [2.69, 4.316, 22.317], [1.213, 4.444, 18.689], [1.443, 0.826, 23.905], [0.05, 5.698, 14.891], [3.884, 9.631, 20.605], [9.034, 6.049, 20.701], [3.888, 4.16, 18.704], [5.113, 9.467, 18.735], [0.296, 2.574, 24.328], [5.218, 4.321, 22.513], [3.59, 2.597, 17.577], [2.535, 4.323, 20.28], [4.114, 6.074, 22.796], [-0.03, 4.321, 22.515], [5.558, 6.079, 24.318], [9.515, 9.237, 16.845], [6.295, 7.693, 18.584], [2.702, 7.826, 22.314], [5.217, 0.828, 22.514], [4.101, 2.575, 22.805], [1.276, 2.569, 20.59], [2.722, 0.951, 20.16], [3.861, 6.06, 20.566], [5.559, 9.572, 24.32], [6.006, 9.758, 16.9], [5.228, 7.825, 22.502], [9.029, 0.742, 15.842], [6.696, 0.826, 23.897], [9.152, 2.599, 20.696], [4.113, 9.575, 22.798], [10.218, 9.331, 18.875], [2.739, 2.577, 24.286], [2.444, 7.915, 20.183], [7.94, 4.315, 22.309], [7.665, 4.19, 20.07], [0.306, 6.077, 24.322], [1.39, 9.808, 19.97], [2.747, 9.577, 24.27], [3.795, 2.583, 20.72], [-0.03, 0.828, 22.514], [2.688, 0.837, 22.319], [5.102, 6.042, 18.86], [5.731, 7.508, 14.702], [1.445, 4.321, 23.904], [7.99, 2.576, 24.277], [1.096, 7.717, 18.612], [-0.02, 7.824, 22.505], [4.166, 0.822, 18.501], [7.953, 7.826, 22.304], [7.953, 0.903, 20.208], [-0.141, 6.022, 19.142], [6.683, 9.784, 19.953], [0.306, 9.571, 24.321], [8.4, 2.992, 15.951], [3.768, 7.878, 18.671], [6.572, 4.733, 18.046], [8.715, 1.905, 15.191], [-0.079, 6.14, 17.06], [6.847, 4.478, 15.925], [1.856, 1.844, 18.263], [9.02, 7.678, 18.814], [9.7, 6.069, 15.93], [8.36, 6.305, 15.789], [3.794, 4.101, 15.448], [7.267, 8.658, 15.787], [4.805, 3.245, 15.94], [4.873, 6.713, 13.051], [9.955, 10.301, 16.114], [9.477, 4.154, 12.924], [9.525, 0.844, 18.788], [2.606, 3.9, 16.147], [3.513, 0.411, 11.819], [9.204, 4.254, 18.776], [4.298, 6.064, 16.942], [2.317, 6.259, 16.648], [9.132, 9.483, 20.628], [2.318, 8.114, 15.575]]}, "run_times": ["melt and quench of 2 cells with the learned potential PET-MAD, 64 runs (166 atoms): 3,548 to 6,232 s each on 4 vCPUs (AMD EPYC, Intel Xeon).", "r²SCAN relaxation, 127 runs (166 atoms): 503 to 9,206 s each on 16 vCPUs (AMD EPYC, Intel Xeon).", "HSE06 single point, 4 runs (166 atoms): 653 to 1,732 s each on 16 vCPUs (AMD EPYC, Intel Xeon)."]}